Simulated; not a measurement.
{"formula": "AgZn4Al", "space_group": "F-43m", "property": "electric field gradients and quadrupole couplings", "method": {"name": "r²SCAN", "program": "dft", "known_error": "In our tests on 74 crystals, 83 quadrupole couplings of various elements lay typically 10% from the measured ones, and within 25% four times in five, though small ones can be far off."}, "notes": ["The gradients are for atoms at rest. Vzz is the tensor's principal value of largest size. A coupling is the size of eQVzz/h, for the isotope's tabulated quadrupole moment Q (Stone, IAEA, INDC(NDS)-0833, 2021)."], "values": {"sites": {"Ag": {"Vzz_1e21_V_per_m2": 0.0}, "Zn": {"Vzz_1e21_V_per_m2": -3.41, "asymmetry": 0.0, "Vzz_axis": "along ⟨111⟩", "isotope": "67Zn", "quadrupole_coupling_size_MHz": 10.0, "highest_NQR_line_MHz": 3.01}, "Al": {"Vzz_1e21_V_per_m2": 0.0}}}, "structure": {"cell": {"a": 7.132}, "sites": [["Ag", "4a", 0, 0, 0], ["Zn", "16e", 0.6251, 0.6251, 0.6251], ["Al", "4c", 0.25, 0.25, 0.25]], "relaxed_in": "r²SCAN", "starting_structure": "a calculated one from the Alexandria database"}, "ground_state": {"method": "r²SCAN", "program": "dft", "energy_above_hull_meV_per_atom": 82, "magnetic_order": "none"}, "notes_on_the_results": {"notes": ["Among the atoms of Zn, Vzz lies along 4 different directions."]}, "run_times": {"this_property": ["r²SCAN single point with electric field gradients, 2 runs (6 atoms): 24 s (13×13×13 k-mesh) and 37 s (16×16×16 k-mesh) on 4 vCPUs (Intel Xeon)."]}}